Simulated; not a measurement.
{"formula": "BaFe(PO4)2", "space_group": "C2/m", "property": "magnetic moments under pressure", "method": {"name": "r²SCAN+U (U = 2.5 eV on Fe), from cells of slightly less and more volume with the shape and atoms relaxed, at 0 K", "program": "dft", "known_error": "In our tests of r²SCAN on three strongly magnetic metals, the net moment's fall with pressure was within 12% of the measured one in two of them, but three times too small in YFe₂, and in 29 crystals whose d ln m/d ln V was 1 or more, another meta-GGA found no magnetic order in half, and typically differed by a factor of two in the rest."}, "notes": ["The remaining notes are on the crystal's structure and ground state.", "r²SCAN+U can choose the wrong magnetic order, or give one to a crystal that really has none."], "caution": "The crystal's structure or ground state is in some doubt; see the notes after the results.", "values": {"log_moment_slope_with_log_volume": 0.56, "hydrostatic_bulk_modulus_GPa": 49.5}, "structure": {"cell": {"a": 8.015, "b": 5.238, "c": 7.75, "beta": 95.85}, "sites": [["Ba", "2a", 0, 0, 0], ["Fe", "2c", 0, 0, 0.5], ["P", "4i", 0.3752, 0, 0.7008], ["O", "4i", 0.2374, 0, 0.5491], ["O", "4i", 0.3155, 0, 0.881], ["O", "8j", 0.0149, 0.2593, 0.3144]], "relaxed_in": "r²SCAN+U (U = 2.5 eV on Fe)", "starting_structure": "a calculated one, made by putting other elements into a structure from the Materials Project or the Crystallography Open Database and relaxing it with the learned potential PET-OMat"}, "ground_state": {"method": "r²SCAN+U", "program": "dft", "energy_above_hull_meV_per_atom": 57, "magnetic_order": "ferromagnetic", "kind_of_order_is_decided_in_this_method": false}, "notes_on_the_results": {"notes": ["With 2% less and more volume (steps of 0.02 in ln V), and the shape and atoms relaxed, in the same magnetic order, the pressure changes by +1.03 and −0.95 GPa, which is a bulk modulus of 49.5 GPa. Each 1% of volume changes a by 0.63%, b by 0.06% and c by 0.26%, and the angles too.", "The integral of the spin density's size, which is 0.39 μB per atom, changes by −1.12% when squeezed and by +1.13% when stretched, so d ln m/d ln V is 0.56. The net moment changes by 0.000 and +0.001 μB per formula unit.", "The remaining notes are on the crystal's structure and ground state.", "The magnetic order is undecided, since the lowest states are too close to rank with confidence.", "The ground state's Fermi level lies about 0.3 eV below a gap of about 2.1 eV, with 1 hole between them for every 12 atoms.", "The crystal comes out as a metal with its U, which suits insulators: a U favours moments, and an order of charges or orbitals that would open a gap can be missed."]}, "run_times": {"this_property": ["r²SCAN+U relaxation in a fixed cell, 7 runs (12 atoms, 576 k-points, spin-polarised): from 22 s (3 steps) to 2.1 min (6 steps) on 16 vCPUs, summing to 6.4 min."]}}